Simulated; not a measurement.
{"formula": "KScW2O8", "space_group": "C2/c", "property": "spin–orbit splittings at the band edges", "method": {"name": "r²SCAN with spin–orbit coupling", "program": "dft", "known_error": "In our tests on 11 semiconductors with no atom heavier than tellurium, r²SCAN's split-off energies were typically 5% under the measured ones (in Carrier and Wei, arXiv:cond-mat/0403409), while its gaps are usually too narrow, and its spin splittings have had only one test against measurement (Sakano et al., arXiv:1205.3005)."}, "notes": ["The bands, and so the gap, were made self-consistent with spin–orbit coupling, with no atom moved.", "The crystal has an inversion, which with time reversal keeps every level twofold, so no band's spins are split.", "Coordinates of k are in the reciprocal axes of the conventional cell.", "The remaining notes are on the crystal's structure and ground state.", "In a wide-gap oxide of Ti, V, Nb, Ta, Mo or W, the gap in r²SCAN is typically 0 to 15% below the measured edge of absorption, by our tests."], "caution": "The crystal's structure or ground state is in some doubt; see the notes after the results.", "values": {"r²SCAN_gap_without_the_coupling_eV": 3.65, "r²SCAN_gap_with_the_coupling_eV": 3.63, "valence_top_at": "zone-boundary point k = (0, 1, 0)", "conduction_bottom_at": "Γ", "valence_spin_splitting_meV": 0, "valence_spin_splitting_coefficient_α_eV_Å": 0, "conduction_spin_splitting_meV": 0, "conduction_spin_splitting_coefficient_α_eV_Å": 0}, "structure": {"cell": {"a": 10.669, "b": 9.993, "c": 7.37, "beta": 130.92}, "sites": [["K", "4e", 0, 0.2004, 0.25], ["Sc", "4e", 0, 0.7756, 0.25], ["W", "8f", 0.1992, 0.5001, 0.73], ["O", "8f", 0.0151, 0.3864, 0.9548], ["O", "8f", 0.131, 0.0959, 0.6985], ["O", "8f", 0.2019, 0.1536, 0.1083], ["O", "8f", 0.1914, 0.4237, 0.4437]], "relaxed_in": "r²SCAN", "starting_structure": "a calculated one from the Materials Project"}, "ground_state": {"method": "r²SCAN", "program": "dft", "energy_above_hull_meV_per_atom": 0, "magnetic_order": "none"}, "notes_on_the_results": {"notes": ["Without the coupling, neither edge is a threefold level that lies clear of the other bands, so no split-off energy is given.", "The remaining notes are on the crystal's structure and ground state.", "Learned potentials relaxed some other structures of this formula and put them higher, and DFT didn't calculate them, so one may still be lower."]}, "run_times": {"this_property": ["r²SCAN+SOC single point with band energies (24 atoms, 32 k-points, with a search for the band edges over many further k-points): 46 s on 16 vCPUs (Intel Xeon)."]}}